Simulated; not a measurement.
{"material": "amorphous SiO₂/largely crystalline HfO₂ with an oxide layer of 75% Sn and 25% La", "family": "dipole layers between amorphous silica and largely crystalline hafnia", "design": {"dopant": "Sn", "codopant": "La", "share": 25}, "added_cations_1e14_per_cm2": {"La": 1.81, "Sn": 5.44}, "method": "Learned potentials made this structure. NEP89 quenched the two films, and PET-MAD relaxed them, and then, with every mass set to 25 u, melted the middle of the stack at 5000 K, held it at 3200 K for 4.5 ps, cooled it to 1400 K in 9 ps and then to 100 K, and relaxed it. r²SCAN at 500 eV (PAW, Γ point, dipole correction) then relaxed it for up to 12 steps, towards 0.12 eV/Å. Atoms tagged 0 stayed where the potentials put them, and those tagged 2 moved as one body. The undoped stacks' and crystalline oxides' values were calculated beforehand in the DFT code, with the same PAW files. A threshold shift is the vacuum step of a blank, which is the same stack with a layer of HfO₂, less this stack's.", "check_against_measurements": "This method missed its check: for six elements, differences between mean shifts were 0.32 V off, where 0.25 was allowed and predicting no change gives 0.44. That supports a large change's direction, and not its size. The other quantities are unchecked. No measured shift was compared for Sn.", "limits": "There is no silicon channel, gate metal or fixed charge, and the layer was put at the interface by hand. The potentials have no explicit long-range electrostatics. PET-MAD's energies favour large dipoles more than r²SCAN's do, so it probably exaggerates differences between layers. The slab's free faces can set its gap. The melt's height is fixed by an assumed volume for each oxide, which the added thickness mostly repeats.", "note": "This is one small glass. Its step scatters from glass to glass by 0.6 to 1.2 V, depending on the layer, so only the mean of many is a prediction. A state's shares are as the DFT code divides it among the atoms, and another division would give other shares.", "zero_of_the_shifts": "The blank only adds HfO₂ to HfO₂, which should shift nothing, yet its vacuum step lies 0.26 ± 0.05 V from that of the stack with no layer, for an unknown cause. So the zero of these shifts is unsure by about that much, and those from the blank were mostly more negative than the measured ones. This layer's mean shift is negative from the blank and positive from the stack with no layer, so the calculation doesn't show which way it moves a threshold.", "threshold_shift_of_all_cells_V": {"mean": -0.218, "standard_error": 0.074, "cells": 124, "mean_from_the_stack_with_no_layer": 0.048}, "r2SCAN": {"vacuum_step_hafnia_less_silica_eV": -1.033, "slab_gap_eV": 1.669, "highest_filled_state_shares": {"O": 0.96, "Si": 0.0, "Hf": 0.04, "Sn": 0.0, "La": 0.0}, "lowest_empty_state_shares": {"O": 0.53, "Si": 0.0, "Hf": 0.04, "Sn": 0.42, "La": 0.01}, "threshold_shift_V": -0.607, "largest_force_left_eV_per_angstrom": 1.293, "dopants": {"La": {"effective_coordination_number": 5.59, "oxygen_bond_angstrom": 2.446, "share_of_its_oxygens_on_Si": 0.45, "share_of_its_oxygens_on_Hf": 0.36}, "Sn": {"effective_coordination_number": 5.01, "oxygen_bond_angstrom": 2.014, "share_of_its_oxygens_on_Si": 0.27, "share_of_its_oxygens_on_Hf": 0.55}}, "Si_O_Si_bridges": 42, "oxygens_on_one_Si": 12, "O_O_bonds": 0}, "HSE06_on_that_structure": {"vacuum_step_hafnia_less_silica_eV": -1.12, "slab_gap_eV": 2.709}, "structure_from_the_learned_potentials": {"cell_angstrom": [10.5, 10.5, 29.0], "elements": "O O Si O Si O Si O O O O Si O Si O O Si O O O O O O Si O O O O Si O O O Si Si Si O O Si O O Si O Si O O Si Si O O Si O Si Si O Si Si O O O O O O O O O O O Si O O Si Si O O Hf Hf O O O Hf Hf O O O O Hf Hf O Hf O Hf Hf O O O O O O O Hf Hf O O O O O O O O O Hf Hf O O O Hf Hf O O Hf O Hf O O O O Hf O Hf Hf O Hf Hf O O O O O Hf O Hf O O O O O Sn O Sn Sn O O O O O O La O Sn Sn O O Sn La O O O", "tags": "00001100111011010101000000110000100001011011001110101111010001100100101011122122111212212221211121221111211112211212122221222111222112221212122111111111111111111111111", "positions_angstrom": [[2.664, 7.051, 7.288], [5.564, 3.476, 7.759], [6.219, 0.589, 6.789], [2.446, 10.055, 8.699], [6.908, 6.367, 11.558], [9.144, 9.529, 12.288], [6.163, 3.412, 6.259], [1.375, 8.033, 5.255], [8.229, 8.624, 14.665], [6.708, 10.226, 13.176], [2.875, 6.845, 12.056], [8.824, 4.387, 7.077], [5.271, 6.248, 11.765], [4.817, 1.883, 11.089], [7.292, 1.156, 7.901], [10.187, 4.156, 11.948], [5.41, 6.345, 5.765], [4.023, 7.121, 9.622], [6.736, 7.254, 5.456], [0.101, 10.148, 10.026], [0.376, 8.959, 7.507], [8.032, 5.595, 7.757], [9.531, 3.603, 8.317], [0.558, 3.048, 8.339], [3.46, 4.846, 8.338], [6.916, 9.828, 6.055], [6.986, 6.658, 9.961], [7.589, 2.705, 10.082], [0.179, 8.973, 5.908], [4.008, 6.889, 5.071], [3.392, 2.081, 8.36], [5.607, 4.732, 5.442], [1.016, 4.109, 11.026], [7.649, 8.38, 6.247], [3.836, 6.4, 8.215], [9.908, 4.815, 5.936], [5.872, 1.86, 5.792], [9.405, 0.074, 11.062], [5.21, 6.528, 7.364], [1.392, 7.958, 9.68], [1.618, 7.591, 12.874], [7.77, 8.082, 7.857], [4.161, 7.345, 11.21], [0.312, 7.242, 11.939], [9.162, 8.438, 5.609], [3.307, 0.58, 7.737], [8.083, 6.83, 8.809], [9.584, 1.515, 11.731], [0.994, 5.445, 10.08], [0.934, 4.253, 5.831], [2.29, 4.088, 11.961], [4.21, 3.451, 8.623], [7.186, 1.242, 9.528], [2.759, 3.184, 14.433], [1.022, 9.346, 8.961], [7.844, 9.035, 13.131], [0.987, 2.714, 5.209], [4.492, 3.296, 10.256], [1.383, 4.032, 7.36], [1.86, 5.415, 5.198], [4.829, 0.07, 7.485], [1.046, 2.939, 9.861], [8.076, 0.043, 10.124], [2.594, 0.757, 6.282], [7.766, 3.491, 6.277], [7.531, 4.973, 11.994], [0.278, 0.039, 5.402], [2.464, 6.873, 5.668], [5.664, 0.978, 10.047], [0.528, 1.597, 7.591], [0.39, 6.899, 10.359], [1.073, 1.298, 6.061], [0.536, 9.016, 18.452], [5.115, 3.39, 20.312], [3.942, 5.032, 19.773], [2.517, 8.692, 23.508], [1.047, 8.695, 22.114], [7.209, 1.12, 15.908], [9.018, 8.704, 21.907], [2.519, 1.69, 23.507], [5.419, 8.703, 19.523], [9.919, 10.467, 20.259], [2.676, 3.278, 19.782], [1.371, 10.444, 23.928], [7.313, 8.78, 19.243], [2.518, 5.188, 23.505], [10.435, 3.442, 22.392], [2.482, 0.442, 19.351], [7.772, 5.194, 23.492], [3.816, 6.941, 23.878], [5.181, 6.943, 22.402], [3.948, 1.698, 19.791], [3.815, 10.442, 23.883], [4.812, 4.882, 18.036], [0.26, 5.14, 17.466], [7.341, 7.666, 12.408], [9.018, 1.693, 21.91], [3.649, 1.021, 11.751], [1.05, 5.191, 22.109], [5.179, 10.443, 22.405], [8.112, 7.181, 15.965], [10.3, 7.074, 20.146], [5.112, 0.008, 20.29], [2.262, 3.315, 17.033], [3.764, 8.697, 21.922], [4.589, 1.672, 17.765], [9.177, 7.531, 17.629], [6.094, 7.116, 16.661], [2.093, 5.671, 19.193], [6.293, 8.694, 22.109], [5.182, 3.442, 22.402], [6.52, 2.167, 17.373], [7.517, 1.643, 18.955], [6.296, 1.691, 22.115], [10.31, 3.404, 20.242], [10.437, 6.943, 22.391], [2.274, 9.761, 17.852], [9.068, 6.946, 23.86], [6.625, 10.441, 23.927], [7.77, 8.694, 23.494], [9.021, 5.195, 21.907], [4.088, 7.621, 16.149], [1.371, 3.443, 23.929], [9.067, 10.446, 23.87], [3.767, 1.69, 21.921], [4.247, 8.965, 17.903], [9.257, 8.668, 19.595], [9.431, 5.841, 15.247], [7.773, 1.692, 23.498], [10.433, 10.446, 22.395], [3.816, 3.438, 23.878], [3.762, 9.942, 13.049], [9.279, 1.765, 19.758], [6.296, 5.194, 22.108], [6.626, 3.446, 23.923], [1.374, 6.94, 23.923], [4.941, 6.885, 20.225], [9.066, 3.444, 23.863], [0.736, 6.879, 18.28], [3.767, 5.189, 21.922], [1.102, 3.698, 18.604], [1.049, 1.694, 22.113], [6.627, 6.945, 23.922], [2.114, 0.553, 16.34], [2.224, 7.664, 17.062], [1.556, 6.888, 14.287], [8.482, 3.202, 11.765], [7.434, 3.945, 16.949], [3.455, 2.093, 15.939], [6.326, 1.461, 14.12], [4.183, 8.717, 14.642], [7.885, 2.781, 13.717], [1.954, 9.185, 12.922], [4.008, 5.751, 15.341], [4.438, 0.861, 14.547], [9.476, 7.016, 9.587], [1.298, 4.86, 15.251], [10.386, 2.003, 18.062], [10.298, 1.133, 16.087], [8.456, 4.107, 15.15], [4.566, 8.822, 11.625], [6.966, 5.488, 14.859], [5.654, 5.039, 16.302], [4.122, 4.398, 13.055], [5.326, 3.104, 15.596], [5.655, 2.473, 12.404], [10.14, 3.085, 15.375]]}, "structure_after_r2SCAN": {"cell_angstrom": [10.5, 10.5, 29.0], "elements": "O O Si O Si O Si O O O O Si O Si O O Si O O O O O O Si O O O O Si O O O Si Si Si O O Si O O Si O Si O O Si Si O O Si O Si Si O Si Si O O O O O O O O O O O Si O O Si Si O O Hf Hf O O O Hf Hf O O O O Hf Hf O Hf O Hf Hf O O O O O O O Hf Hf O O O O O O O O O Hf Hf O O O Hf Hf O O Hf O Hf O O O O Hf O Hf Hf O Hf Hf O O O O O Hf O Hf O O O O O Sn O Sn Sn O O O O O O La O Sn Sn O O Sn La O O O", "tags": "00001100111011010101000000110000100001011011001110101111010001100100101011122122111212212221211121221111211112211212122221222111222112221212122111111111111111111111111", "positions_angstrom": [[2.664, 7.051, 7.288], [5.564, 3.476, 7.759], [6.219, 0.589, 6.789], [2.446, 10.055, 8.699], [6.891, 6.326, 11.51], [9.25, 9.466, 12.207], [6.163, 3.412, 6.259], [1.375, 8.033, 5.255], [8.371, 8.54, 14.583], [6.837, 10.122, 13.097], [2.849, 6.909, 12.016], [8.824, 4.387, 7.077], [5.253, 6.279, 11.788], [4.809, 1.786, 11.001], [7.292, 1.156, 7.901], [10.129, 4.174, 11.898], [5.41, 6.345, 5.765], [4.02, 7.123, 9.618], [6.736, 7.254, 5.456], [0.117, 10.188, 9.968], [0.376, 8.959, 7.507], [8.032, 5.595, 7.757], [9.531, 3.603, 8.317], [0.558, 3.048, 8.339], [3.46, 4.846, 8.338], [6.916, 9.828, 6.055], [6.931, 6.637, 9.926], [7.534, 2.652, 10.033], [0.179, 8.973, 5.908], [4.008, 6.889, 5.071], [3.392, 2.081, 8.36], [5.607, 4.732, 5.442], [0.991, 4.136, 11.012], [7.649, 8.38, 6.247], [3.836, 6.4, 8.215], [9.908, 4.815, 5.936], [5.872, 1.86, 5.792], [9.432, 0.054, 11.006], [5.21, 6.528, 7.364], [1.366, 7.963, 9.685], [1.569, 7.635, 12.788], [7.77, 8.082, 7.857], [4.154, 7.371, 11.19], [0.266, 7.184, 11.915], [9.162, 8.438, 5.609], [3.307, 0.58, 7.737], [8.053, 6.824, 8.794], [9.594, 1.498, 11.671], [0.992, 5.448, 10.049], [0.934, 4.253, 5.831], [2.186, 4.21, 12.073], [4.21, 3.451, 8.623], [7.171, 1.174, 9.506], [2.761, 2.985, 14.308], [1.028, 9.346, 8.938], [7.969, 8.95, 13.047], [0.987, 2.714, 5.209], [4.492, 3.265, 10.27], [1.383, 4.032, 7.36], [1.86, 5.415, 5.198], [4.829, 0.07, 7.485], [1.064, 2.954, 9.872], [8.068, -0.003, 10.126], [2.594, 0.757, 6.282], [7.766, 3.491, 6.277], [7.41, 4.874, 11.896], [0.278, 0.039, 5.402], [2.464, 6.873, 5.668], [5.636, 0.88, 9.975], [0.528, 1.597, 7.591], [0.36, 6.892, 10.324], [1.073, 1.298, 6.061], [0.549, 8.709, 18.183], [5.154, 3.047, 19.989], [4.021, 4.714, 19.501], [2.549, 8.356, 23.21], [1.079, 8.359, 21.816], [7.251, 1.072, 15.825], [9.05, 8.367, 21.609], [2.551, 1.354, 23.209], [5.432, 8.387, 19.224], [9.917, 10.149, 19.938], [2.726, 2.985, 19.495], [1.404, 10.108, 23.631], [7.323, 8.523, 18.94], [2.55, 4.852, 23.207], [10.467, 3.106, 22.094], [2.432, 0.255, 18.897], [7.804, 4.858, 23.194], [3.848, 6.605, 23.58], [5.213, 6.607, 22.104], [3.965, 1.362, 19.529], [3.847, 10.106, 23.585], [4.873, 4.369, 17.718], [0.34, 4.835, 17.155], [7.437, 7.571, 12.368], [9.05, 1.357, 21.612], [3.558, 1.04, 11.65], [1.082, 4.855, 21.811], [5.211, 10.106, 22.107], [8.155, 7.001, 15.737], [10.34, 6.739, 19.85], [5.094, -0.314, 19.978], [2.049, 2.789, 16.789], [3.796, 8.36, 21.624], [4.606, 1.46, 17.458], [9.204, 7.205, 17.406], [6.091, 6.964, 16.457], [2.136, 5.358, 18.925], [6.325, 8.358, 21.811], [5.214, 3.106, 22.104], [6.541, 2.147, 17.254], [7.441, 1.466, 18.808], [6.328, 1.355, 21.817], [10.293, 3.082, 19.947], [10.469, 6.607, 22.093], [2.234, 9.437, 17.531], [9.1, 6.61, 23.562], [6.657, 10.105, 23.629], [7.802, 8.358, 23.196], [9.053, 4.859, 21.609], [4.09, 7.452, 15.879], [1.403, 3.107, 23.631], [9.099, 10.11, 23.572], [3.8, 1.354, 21.623], [4.229, 8.74, 17.629], [9.249, 8.34, 19.355], [9.509, 5.67, 14.97], [7.805, 1.356, 23.2], [10.465, 10.11, 22.097], [3.848, 3.102, 23.58], [3.655, 9.948, 12.908], [9.222, 1.43, 19.537], [6.328, 4.858, 21.81], [6.658, 3.11, 23.625], [1.406, 6.604, 23.625], [4.985, 6.538, 19.875], [9.098, 3.108, 23.565], [0.739, 6.595, 18.003], [3.799, 4.853, 21.624], [1.118, 3.542, 18.52], [1.081, 1.358, 21.815], [6.659, 6.609, 23.624], [1.958, 0.218, 15.908], [2.276, 7.342, 16.841], [1.52, 6.995, 14.238], [8.475, 3.16, 11.648], [7.547, 3.861, 16.745], [3.654, 1.969, 15.718], [6.419, 1.323, 14.01], [4.088, 8.635, 14.451], [7.887, 2.706, 13.577], [1.843, 9.236, 12.784], [4.036, 5.572, 15.062], [4.519, 0.696, 14.417], [9.43, 6.994, 9.601], [1.361, 4.884, 14.848], [10.259, 1.754, 17.778], [11.091, 1.656, 16.011], [8.499, 3.976, 14.962], [4.575, 8.857, 11.566], [7.036, 5.393, 14.66], [5.703, 4.93, 16.061], [4.267, 4.221, 12.827], [5.427, 3.007, 15.287], [5.688, 2.293, 12.315], [10.224, 2.897, 14.898]]}, "run_times": ["melt and quench of 2 cells with the learned potential PET-MAD, 64 runs (167 atoms): 2,199 to 6,487 s each on 4 vCPUs (AMD EPYC, Intel Xeon).", "r²SCAN relaxation, 127 runs (167 atoms): 126 to 1,233 s each on 16 vCPUs (AMD EPYC, Intel Xeon).", "HSE06 single point, 4 runs (167 atoms): 661 to 1,401 s each on 16 vCPUs (AMD EPYC, Intel Xeon)."]}